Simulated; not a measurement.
{"step": "C2H2* → 2 CH*", "face": "IrAl(110)", "about": "Part of a network of reactions for the thermal atomic layer deposition of IrAl on itself. The slab was cut from the crystal at rev-vdW-DF2's lattice (a = 3.006 Å), and is 6.5 Å thick, with its lowest 50% of atoms held and Al and Ir outermost. In rev-vdW-DF2 it had the lowest surface energy, by only 1 to 3%, of 8 endings of 5 low-index faces that aren't polar, each in its smallest cell, at chemical potentials midway between those of the film's equilibria with its two neighbouring solids. In rev-vdW-DF2's tests of this slab with Cl, CO and an adatom, a finer k-mesh than the energies' moved an energy of adsorption by up to 0.04 eV (2.2%), a wider cell (where the site was the same) by 0.02 eV (1.0%), and more held layers by 0.08 eV (4.1%), where the percentages are of those energies' mean size.", "method": "Plane-wave PAW DFT in our DFT code. rev-vdW-DF2 made the structures and vibrations, from starts that learned potentials proposed, and r²SCAN+rVV10, optB88-vdW and RPBE are single points on those structures. optB88-vdW is close kin to rev-vdW-DF2, so their agreement shows little, and RPBE has no dispersion, so it binds large fragments too weakly. A star marks what is adsorbed. Each fragment is alone in its cell on a clean face, where a film that grows is crowded and rough. Energies are electronic, with no zero-point energy unless they say so. The slab is Al32Ir32, with its lowest 32 atoms held, in a cell of 1.02 nm² by 22.5 Å, with a dipole correction. Its k-mesh is 2×2 shifted for structures and 3×3 for energies, which are extrapolated from a Gaussian smearing of 0.2 eV. Each energy had a search for lower electronic states. rev-vdW-DF2's also tested for a magnet, and the other methods have spin only where it found one. Wavenumbers are with the slab held still, so by the reduced mass the stretch of a bond to one of its atoms is too low, by up to about half where that atom is much the lighter. Reactants and products are each at their lowest found, and apart, from runs that aren't among those timed here. Free molecules and solids were relaxed in rev-vdW-DF2 too, in cells and meshes of their own, and each method has one cutoff for them and the slab. Atoms count as bonded within 1.22 times the sum of their covalent radii plus 0.1 Å, and hollows of different stacking aren't told apart.", "search": "The learned potential PET-MAD began 18 scans and 40 guesses with the bonds half made, and refined the lowest, which it also tried at 24 other places. Another learned potential climbed from 32 copies of the lowest tops. DFT tried 2 of the lowest paths, and a lower one may exist. Moves between sites and conformers are taken to be faster than the step. One calculator jumped between all these structures, which is the likely cause of any warning on its trajectory's energy.", "known_errors": ["Against 15 barriers of small molecules on Ru, Rh, Ir and NiAl, derived from measurements (three are those of functionals that match molecular beams, one of them RPBE), the mean absolute error was 0.41 eV (46% of the mean size) in rev-vdW-DF2, 0.50 (55%) in r²SCAN+rVV10, 0.35 (39%) in optB88-vdW and 0.16 (18%) in RPBE. On average rev-vdW-DF2 put the 7 from the gas 0.56 eV (77%) too low, the 5 splittings on the surface 0.29 eV (31%) too low and the 3 recombinations 0.28 eV (22%) too high. In rev-vdW-DF2, 29 differences between them of over 0.2 eV (0.87 on average) were 58% off, and 86% had the right sign. So rev-vdW-DF2 missed our pass mark (0.2 eV and 25%, with differences under 50% off and 85% right in sign). RPBE met it. Trends between faces are barely tested. No measured case had a halogen, a precursor or a large ligand, or was on Mo or a silicide.", "A random 162 steps were searched again on PET-MAD alone, about three times as hard and from another seed. In rev-vdW-DF2 its top was over 0.1 eV lower (about 14% of a typical barrier) in 24, and that much higher in 11. Only 10 of the lower ones were converged saddles that lead to the products, and those were at most 0.5 eV lower.", "As a test of the program alone, VASP made r²SCAN+rVV10 single points on the same structures for 1099 steps of smaller fragments without spin. Its barriers differed from our DFT code's by a mean 0.004 eV (0.6% of their mean size), and by at most 0.03."], "outcome": "The top is a saddle that was converged on DFT's forces, with a negative curvature along its mode. DFT relaxations from its two sides gave the structures before and after it. Those could stop at 0.05 eV/Å, so either may be a shelf and no true minimum.", "top_above_the_reactants_eV": {"rev-vdW-DF2": 1.97, "r²SCAN+rVV10": 2.07, "optB88-vdW": 1.98, "RPBE": 2.02, "range": "0.10 eV, 5% of their mean size (0.10 eV without RPBE)"}, "top_above_the_free_molecule_eV": {"rev-vdW-DF2": -0.78, "r²SCAN+rVV10": -1.03, "optB88-vdW": -0.61, "RPBE": -0.05, "range": "0.98 eV, 159% of their mean size (0.42 eV without RPBE)", "signs": "agree"}, "reaction_energy_eV": {"rev-vdW-DF2": 1.17, "r²SCAN+rVV10": 1.2, "optB88-vdW": 1.25, "RPBE": 1.05, "range": "0.20 eV, 17% of their mean size (0.08 eV without RPBE)", "signs": "agree"}, "rates": {"about": "By transition-state theory, at kT/h over the highest in free energy of the top and the two sides, with no tunnelling, diffusion or count of equivalent paths. Where two fragments meet, a constant is per site, and is to be multiplied by both coverages. The adsorbate's atoms vibrate harmonically on a rigid slab, with imaginary modes and those under 50 cm⁻¹ raised to that, which understates the entropy of what is loosely bound.", "°C": [200, 300, 400], "forward": {"rev-vdW-DF2_zero_point_change_to_the_top_eV": -0.09, "rev-vdW-DF2_prefactor_over_the_top_at_300_°C_per_s": "8.2e+12", "log10_rate_constant_per_s": {"rev-vdW-DF2": [-7.2, -3.6, -1.1], "r²SCAN+rVV10": [-8.2, -4.4, -1.8], "optB88-vdW": [-7.3, -3.7, -1.2], "RPBE": [-7.7, -4.1, -1.5], "range": [1.0, 0.8, 0.7], "range_without_RPBE": [1.0, 0.8, 0.7]}}, "backward": {"rev-vdW-DF2_zero_point_change_to_the_top_eV": 0.01, "rev-vdW-DF2_prefactor_over_the_top_at_300_°C_per_s": "1.1e+12", "log10_rate_constant_per_s": {"rev-vdW-DF2": [3.3, 4.8, 5.9], "r²SCAN+rVV10": [2.7, 4.3, 5.5], "optB88-vdW": [4.1, 5.5, 6.5], "RPBE": [1.5, 3.4, 4.6], "range": [2.6, 2.1, 1.9], "range_without_RPBE": [1.4, 1.2, 1.0]}}, "from_the_gas": {"about": "Of an ideal gas that is trapped at every collision, and then either leaves or takes this step, on 15 sites a nm².", "collisions_per_site_and_s_at_10_Pa": [16000.0, 14000.0, 13000.0], "log10_chance_per_collision": {"rev-vdW-DF2": [0.0, 0.0, 0.0], "r²SCAN+rVV10": [0.0, 0.0, 0.0], "optB88-vdW": [0.0, 0.0, -0.1], "RPBE": [-3.5, -3.5, -3.6], "range": [3.5, 3.5, 3.6], "range_without_RPBE": [0.0, 0.0, 0.1]}}}, "in_rev-vdW-DF2": {"apart": {"C2H2*": "C to 2 Al and 1 Ir (×2)", "CH*": "C to 2 Ir"}, "along_the_path": {"before": {"eV_against_the_top_on_the_structures_mesh": -1.36, "parting_C1–C3_Å": 1.4, "bonded": "C to 1 Al and 1 Ir; C to 2 Ir"}, "top": {"eV_against_the_top_on_the_structures_mesh": 0.0, "parting_C1–C3_Å": 2.18, "bonded": "C to 2 Al and 2 Ir; C to 1 Al and 2 Ir"}, "after": {"eV_against_the_top_on_the_structures_mesh": -0.52, "parting_C1–C3_Å": 3.1, "bonded": "C to 2 Al and 2 Ir; C to 1 Al and 2 Ir"}}, "at_the_top": {"bonds_to_the_slab_Å": {"C1–Al(s)": [1.98, 2.04], "C1–Ir(s)": [2.31, 2.5], "C3–Ir(s)": [1.97, 2.04], "C3–Al(s)": [2.29]}, "own_bonds_Å": {"C1–H2": 1.1, "C3–H4": 1.09}, "bader_charge_e": -1.58, "bader_charges_e": {"C1": -1.25, "H2": 0.07, "C3": -0.49, "H4": 0.1}, "work_function_eV": {"clean": 5.22, "with_it": 4.78}, "d_band_centre_of_the_bonded_atoms_when_clean_eV": -1.69, "largest_move_of_a_slab_atom_Å": 0.33, "wavenumbers_cm-1": "316i 233 417 454 523 616 729 773 873 893 3020 3041", "structure_Å": "C1 0.00 0.00 1.01; H2 0.09 0.18 2.09; C3 0.52 -2.11 1.21; H4 0.54 -2.05 2.30; Al(s) -1.22 -1.21 0.03; Al(s) 0.94 1.48 -0.04; Ir(s) -1.72 1.32 -0.23; Ir(s) 1.68 -1.10 -0.13; Ir(s) 0.04 -3.46 -0.14"}}, "notes": ["No barrier was sought between the gas and its adsorbed state."], "run_times": ["a search for a fragment's poses with the learned potential PET-MAD (68 atoms): 102 s on 16 vCPUs (AMD EPYC).", "a search for a step's saddles with the learned potential PET-MAD (68 atoms): 621 s on 16 vCPUs (Intel Xeon).", "rev-vdW-DF2 search for a saddle and its ends in our DFT code, with the learned potential PET-MAD choosing the steps (68 atoms): 977 s on 16 vCPUs (Intel Xeon).", "rev-vdW-DF2 relaxation of a slab in our DFT code (64 atoms): 18 s on 16 vCPUs (AMD EPYC).", "rev-vdW-DF2 single point on a slab in our DFT code, with a search for lower electronic states, 3 runs (64 to 68 atoms): 18 to 616 s each on 16 vCPUs (AMD EPYC, Intel Xeon).", "r²SCAN+rVV10 single point on a slab in our DFT code, with a search for lower electronic states, 2 runs (64 to 68 atoms): 67 to 125 s each on 16 vCPUs (AMD EPYC, Intel Xeon).", "optB88-vdW single point on a slab in our DFT code, with a search for lower electronic states, 2 runs (64 to 68 atoms): 24 to 47 s each on 16 vCPUs (AMD EPYC, Intel Xeon).", "RPBE single point on a slab in our DFT code, with a search for lower electronic states, 2 runs (64 to 68 atoms): 18 to 20 s each on 16 vCPUs (AMD EPYC).", "searches for saddles and their ends with a learned potential, and not DFT (68 atoms): 5 s on one shared H100.", "rev-vdW-DF2 force constants of an adsorbate by finite differences in our DFT code (68 atoms): 373 s on 16 vCPUs (AMD EPYC)."]}